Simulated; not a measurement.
{"formula": "Mg2CrRh5B2", "space_group": "P4/mbm", "property": "magnetic moments under pressure", "method": {"name": "r²SCAN, from cells of slightly less and more volume with the shape and atoms relaxed, at 0 K", "program": "dft", "known_error": "In our tests of r²SCAN on three strongly magnetic metals, the net moment's fall with pressure was within 12% of the measured one in two of them, but three times too small in YFe₂, and in 29 crystals whose d ln m/d ln V was 1 or more, another meta-GGA found no magnetic order in half, and typically differed by a factor of two in the rest."}, "notes": ["The remaining notes are on the crystal's structure and ground state.", "r²SCAN can give a metal moments that are too large, or that the real one lacks, and can choose the wrong order."], "values": {"log_moment_slope_with_log_volume": 1.38, "hydrostatic_bulk_modulus_GPa": 183}, "structure": {"cell": {"a": 9.399, "c": 2.897}, "sites": [["Mg", "4g", 0.1769, 0.6769, 0], ["Cr", "2a", 0, 0, 0], ["Rh", "2c", 0, 0.5, 0.5], ["Rh", "8j", 0.0711, 0.2176, 0.5], ["B", "4g", 0.3756, 0.8756, 0]], "relaxed_in": "r²SCAN", "starting_structure": "a calculated one from the Materials Cloud three-dimensional crystals database, as copied in the data set Massive Atomic Diversity"}, "ground_state": {"method": "r²SCAN", "program": "dft", "energy_above_hull_meV_per_atom": 0, "magnetic_order": "antiferromagnetic"}, "notes_on_the_results": {"notes": ["With 2% less and more volume (steps of 0.02 in ln V), and the shape and atoms relaxed, in the same magnetic order, the pressure changes by +3.87 and −3.46 GPa, which is a bulk modulus of 183 GPa. Each 1% of volume changes a by 0.37% and c by 0.27%.", "The integral of the spin density's size, which is 0.34 μB per atom, changes by −2.72% when squeezed and by +2.81% when stretched, so d ln m/d ln V is 1.38."]}, "run_times": {"this_property": ["r²SCAN relaxation in a fixed cell, 5 runs (40 atoms, 180 k-points, spin-polarised): from 77 s (1 step) to 3.2 min (3 steps) on 16 vCPUs (AMD EPYC), summing to 11 min."]}}